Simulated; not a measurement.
{"formula": "Mn6RuIr", "space_group": "P4/m", "property": "electric field gradients and quadrupole couplings", "method": {"name": "r²SCAN", "program": "dft", "known_error": "These runs use the DFT code's usual PAW data, as the ground state did."}, "notes": ["The gradients are for atoms at rest. Vzz is the tensor's principal value of largest size. A coupling is the size of eQVzz/h, for the isotope's tabulated quadrupole moment Q (Stone, IAEA, INDC(NDS)-0833, 2021). A site's number counts its element's sites in the structure's order.", "Spin–orbit coupling is left out, which can move the gradients at and beside Ir. In our tests it moved some heavy elements' by next to nothing, and Bi's in Bi₂Se₃ by over half.", "The gradients are those of the magnetic state, whose order, uneven filling of the orbitals or slight distortion can give a site a gradient or an asymmetry that the structure's symmetry forbids. Where it makes a site's atoms differ, the largest is given. An NQR line leaves out the hyperfine field of that order, which would split it.", "The remaining notes are on the crystal's structure and ground state.", "A non-collinear magnetic order, of which none was calculated, may be lower.", "r²SCAN can give a metal moments that are too large, or that the real one lacks, and can choose the wrong order.", "r²SCAN's large moments on Mn made several metals' volumes over 5% too large in our tests."], "caution": "Some of these results are doubtful; see the notes after them.", "structure": {"cell": {"a": 5.333, "c": 3.888}, "sites": [["Mn", "2e", 0, 0.5, 0], ["Mn", "4k", 0.2318, 0.2676, 0.5], ["Ru", "1a", 0, 0, 0], ["Ir", "1c", 0.5, 0.5, 0]], "relaxed_in": "r²SCAN", "starting_structure": "a calculated one from the Alexandria database"}, "values": {"sites": {"Mn1": {"Vzz_1e21_V_per_m2": 2.52, "asymmetry": 0.88, "isotope": "55Mn", "quadrupole_coupling_size_MHz": 20.1, "highest_NQR_line_MHz": 5.42}, "Mn2": {"Vzz_1e21_V_per_m2": 2.37, "asymmetry": 0.1, "isotope": "55Mn", "quadrupole_coupling_size_MHz": 18.9, "highest_NQR_line_MHz": 5.65}, "Ru": {"Vzz_1e21_V_per_m2": -0.3, "asymmetry": 0.0, "isotope": "101Ru", "quadrupole_coupling_size_MHz": 3.39, "highest_NQR_line_MHz": 1.02}, "Ir": {"Vzz_1e21_V_per_m2": 1.06, "asymmetry": 0.0, "Vzz_axis": "along c", "isotope": "191Ir", "quadrupole_coupling_size_MHz": 21.0, "highest_NQR_line_MHz": 10.5}}}, "ground_state": {"method": "r²SCAN", "program": "dft", "energy_above_hull_meV_per_atom": 5, "magnetic_order": "antiferromagnetic", "kind_of_order_is_decided_in_this_method": false}, "notes_on_the_results": {"notes": ["By Löwdin's projections in the DFT code, Ir's d orbitals hold 8.24 electrons, and dxy + dx²−y² − (dxz + dyz)/2 − dz² is 0.00, with z along the axis of Vzz. These counts move charge from anions to cations, so they compare only between sites with like neighbours, and to about 0.03 electron. A positive imbalance makes Vzz more positive, but uneven p orbitals, which aren't counted, often outweigh it.", "The gradient at Ir is less sure than the known error says.", "At Mn1, Mn2 and Ru, a coarser mesh of k-points may change the gradient by up to a quarter, or by 0.04 × 10²¹ V/m² where it is small.", "Where the asymmetry is near 1, Vzz's sign and axis say little.", "The remaining notes are on the crystal's structure and ground state.", "The crystal's relaxation began in space group P4/mmm with 8 atoms in the primitive cell, and didn't keep that symmetry.", "The magnetic order is undecided, since the lowest states are too close to rank with confidence."]}, "run_times": {"this_property": ["r²SCAN single point with electric field gradients (8 atoms, 3,388 k-points, spin-polarised): 4.0 min on 16 vCPUs (Intel Xeon).", "r²SCAN single point with electric field gradients on a coarser k-mesh as a check (8 atoms, 1,584 k-points, spin-polarised): 1.7 min on 16 vCPUs (Intel Xeon).", "r²SCAN single point (8 atoms, 784 k-points, spin-polarised): 47 s on 16 vCPUs (AMD EPYC).", "Together these used 1.7 vCPU-hours."]}}